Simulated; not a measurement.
{"formula": "EuC2", "space_group": "I4/mmm", "property": "altermagnetism and spin splitting", "method": {"name": "r²SCAN", "program": "dft", "known_error": "Its classing of a given order agreed with a second analysis for all 137 antiferromagnets in our tests, so it is as sure as the calculated order and structure."}, "notes": ["These values belong to the calculated collinear order, which may well not be the real one, and another order would have others.", "The remaining notes are on the crystal's structure and ground state.", "r²SCAN puts Eu's filled 4f levels too high, which narrows the gap of a compound of divalent Eu or closes it, and its volume can be 5% too small. It also binds trivalent Eu too weakly, by about 0.6 eV for each Eu atom beyond its usual error, in our test against measurement.", "r²SCAN can choose the wrong magnetic order in a metal."], "structure": {"cell": {"a": 3.918, "c": 6.536}, "sites": [["Eu", "2a", 0, 0, 0], ["C", "4e", 0, 0, 0.4032]], "relaxed_in": "r²SCAN", "starting_structure": "a calculated one from the Materials Project"}, "values": {"is_altermagnet": false, "largest_spin_moment_within_a_sphere_μB": 6.57}, "ground_state": {"method": "r²SCAN", "program": "dft", "energy_above_hull_meV_per_atom": 37, "magnetic_order": "antiferromagnetic"}, "notes_on_the_results": {"notes": ["In the calculated order, spins are parallel out to 3.92 Å, and opposed in half of the Eu–Eu pairs at 4.28 Å and in none at 5.54 Å. The real crystal's pattern can be another.", "It isn't an altermagnet, since a translation takes one spin's atoms to the other's, which makes the two spins' bands the same at every k-point. None of the orders that were searched is one."]}}